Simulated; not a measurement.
{"formula": "Y2OS2", "space_group": "P2_1/c", "property": "point defect", "of": {"defect": "O vacancy"}, "method": {"name": "DD-RSH-CAM supercell at one k-point, with the atoms held where r²SCAN left them after a search in PBEsol, and corrected for its size", "program": "VASP 6.6.1, with our DFT code for the band gap and the permittivities, and pydefect 0.10.1 for the correction", "known_error": "Seven anion vacancies' levels were 0.2 eV from measured ones on average."}, "notes": ["Charges from +2 to 0 were calculated, in a supercell of 60 atoms whose images lie 9.7 Å apart. There, at one mean-value k-point, away from Γ, VASP relaxed six defect structures with PBEsol, and then, with r²SCAN, the best at each charge that the defect held. A relaxation stops, often at its first step in the second functional, once it is predicted to gain under 4 meV more in the first or 8 meV in the second, and that gain is counted. One that runs out of steps may have up to 50 meV left. The size correction (after Kumagai and Oba) uses a static permittivity of 15.8 to 17.3 by axis.", "In our tests on nine oxides of Zn, Cd or main-group metals, DD-RSH-CAM's gap was always wider than the measured one, by 0.7 eV on average. So this gap may be too wide, and levels may lie nearer one edge or both than is given.", "The remaining notes are on the crystal's structure and ground state.", "The gap in r²SCAN is typically 20 to 30% too narrow, by our tests."], "caution": "Some of these results are doubtful; see the notes after them.", "structure": {"cell": {"a": 8.282, "b": 6.89, "c": 6.866, "beta": 99.48}, "sites": [["Y", "4e", 0.0757, 0.1444, 0.3217], ["Y", "4e", 0.3612, 0.5541, 0.2497], ["O", "4e", 0.1166, 0.0872, 0.6494], ["S", "4e", 0.1801, 0.6335, 0.5758], ["S", "4e", 0.4241, 0.2234, 0.4694]], "relaxed_in": "r²SCAN", "starting_structure": "a measured one from the Crystallography Open Database"}, "values": {"host_band_gap_eV": 4.05, "stable_charges": [2, 1, 0], "further_charges_may_be_stable": true, "transition_levels": [{"charges": "+2/+1", "above_valence_band_eV": 2.1, "below_conduction_band_eV": 1.95}, {"charges": "+1/0", "above_valence_band_eV": 2.9, "below_conduction_band_eV": 1.14}]}, "ground_state": {"method": "r²SCAN", "program": "our DFT code", "energy_above_hull_meV_per_atom": 11, "magnetic_order": "none"}, "notes_on_the_results": {"notes": ["VASP then ran DD-RSH-CAM on three of the defect's structures and on the perfect cell, with the atoms held. Those are the states that were stable in r²SCAN or might become so, and the hybrid hasn't tested any other charge. The valence-band top is the perfect cell's highest level, moved by r²SCAN's step from its k-point to the true top, and the gap of 4.0 eV is DD-RSH-CAM's by our DFT code. DD-RSH-CAM's share of exact exchange falls from 100% at short range to 18% at long range, which is the inverse of the crystal's electronic permittivity, and is half way between at 0.4 Å.", "As the Fermi level rises through the gap, the defect's charge goes from +2 to +1, then 0. (+2/+1) lies 2.10 eV above the valence-band top and 1.95 eV below the conduction-band bottom. (+1/0) lies 2.90 eV above the valence-band top and 1.14 eV below the conduction-band bottom. No negative state was found to be stable in the gap.", "Counting from the valence-band top, the study from r²SCAN's energies, in HSE06's gap of 3.6 eV, has (+2/+1) at 1.79 eV; (+1/0) at 2.64 eV. That puts (+2/+1) 1.79 eV and (+1/0) 0.94 eV below HSE06's conduction-band bottom.", "At a charge of +2, its 4 nearest Y (at first 2.25 to 2.29 Å away) move about 0.25 Å outwards. At a charge of +1, with one unpaired electron and 86% of the atoms' spin on four Y, its 4 nearest Y (at first 2.25 to 2.29 Å away) move about 0.15 Å outwards. At a charge of 0, its 4 nearest Y (at first 2.25 to 2.29 Å away) move about 0.05 Å outwards.", "No run was made at a negative charge, since the search stops where PBEsol shows no level of the defect's own for more electrons, so such a state isn't ruled out."]}, "run_times": {"this_property": ["Our DFT code, r²SCAN DFPT permittivity and Born charges with their ground state (20 atoms, 24 k-points, further k-points of its own for the field's response): 24 s on 16 vCPUs (AMD EPYC).", "Our DFT code, RPA@r²SCAN dielectric matrix at one q-point with its ground state (20 atoms, 2 k-points, 1,612 empty bands, 150 eV screening cutoff): 54 s on 16 vCPUs (AMD EPYC).", "Our DFT code, DD-RSH-CAM single point (20 atoms, 24 k-points): 2.0 min on 16 vCPUs (AMD EPYC).", "Our DFT code, DD-RSH-CAM's screened stand-in single point with band energies (20 atoms, 24 k-points, bands at 1 k-point): 2.9 min on 16 vCPUs (AMD EPYC).", "Our DFT code, r²SCAN single point (20 atoms, 24 k-points): 11 s on 4 vCPUs (AMD EPYC).", "Our DFT code, HSE06 single point with band energies (20 atoms, 24 k-points, bands at 1 k-point): 1.8 min on 16 vCPUs (AMD EPYC).", "Our DFT code, r²SCAN single point with band energies (20 atoms, 54 k-points, bands at 4 k-points): 18 s on 4 vCPUs (AMD EPYC).", "Our DFT code, r²SCAN DFPT Γ-point phonons, permittivity and Born charges with their ground state (20 atoms, 24 k-points, further k-points of its own for the field's response): 55 s on 16 vCPUs (AMD EPYC).", "pydefect, finite-size charge corrections, 8 runs: 2 to 3 s each on 4 vCPUs (AMD EPYC), summing to 21 s.", "Its runs, timed or not, include those on the perfect crystal, and the semilocal search for the defect's structures."]}}